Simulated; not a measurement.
{"formula": "Ba3LaIn4", "space_group": "P4/mmm", "property": "orbital make-up of the electronic states", "method": {"name": "r²SCAN, with Löwdin's projections of the states", "program": "our DFT code", "known_error": "In our tests on 61 crystals, our DFT code and VASP agreed within 0.05 eV on a centre and 1 point on a share nine times in ten, but another choice of orbitals often changes a share by 10 to 60% of itself, and typically moves a centre by 0.1 eV, or by 0.3 for an early metal's d and 0.7 for a metal's p."}, "notes": ["Our DFT code projects the states on free atoms' orbitals, made orthogonal by Löwdin's method, and our own script averages over energy, so counts and shares are approximate.", "A shell's centre is the mean energy of the middle 80% of its filled states, over all its element's atoms, and its marks are the means around their 10% and 90% points. Its count includes its share of the bonds, so a formally empty shell has one too.", "Energies are from the Fermi level, and states are counted down to −12 eV, or −17 for Ba 5p, La 5d, In 5s and In 5p. A shell may have gaps between its marks, so its centre is a mean and needn't be a level. Weight in a distant band can pull a mark far out, and the centre too.", "Densities of states are of both spins, and are converged to about 5%, except beside narrow peaks and in dips. Those at the Fermi level are averaged over about 0.1 eV, so beside a steep edge they take in its tail.", "The rest of the states lies in shells that aren't named, such as most elements' outer s, or in no orbital, as between the atoms. Most metals' empty p shells aren't projected on, so their neighbours' counts and shares take in part of that weight.", "The empty d shell of Ba is projected on for the shares, and not for the counts.", "The d shells of Ba and La are wide enough to take in part of the neighbours' states, so their weight in the filled states and at the Fermi level can be too high.", "The f shell of La is empty in the free atom, so its count is mixed in from other states, and its weight in the filled states and at the Fermi level depends much on the projection.", "These states are calculated without spin–orbit coupling, which would split Ba 5p and In 5p."], "caution": "The crystal's structure or ground state is in some doubt; see the notes after the results.", "values": {"filled_shells": {"Ba 5p": {"electrons_per_atom": 5.9, "centre_eV": -14.11, "lower_mark_eV": -14.5, "upper_mark_eV": -13.9}, "La 5d": {"electrons_per_atom": 2.2, "centre_eV": -1.85, "lower_mark_eV": -5.2, "upper_mark_eV": -0.2}, "La 4f": {"electrons_per_atom": 0.1, "centre_eV": -0.96, "lower_mark_eV": -3.3, "upper_mark_eV": -0.2}, "In 5s": {"electrons_per_atom": 1.5, "centre_eV": -5.08, "lower_mark_eV": -6.0, "upper_mark_eV": -3.4}, "In 5p": {"electrons_per_atom": 2.5, "centre_eV": -1.15, "lower_mark_eV": -4.3, "upper_mark_eV": -0.3}}, "states_at_the_fermi_level_per_eV_per_atom": 0.44, "mean_states_per_eV_per_atom_in_ranges_from_the_fermi_level": {"−1.5 to 0 eV": 0.83, "−0.3 to 0 eV": 0.62, "0 to 0.3 eV": 0.61, "0 to 1.5 eV": 0.88}, "shares_at_the_fermi_level_percent": {"In 5p": 45, "Ba 5d": 28, "La 5d": 17, "In 5s": 3, "La 4f": 2, "the rest": 5}, "states_at_the_fermi_level_per_eV_per_atom_of_its_element": {"Ba 5d": 0.33, "La 5d": 0.61, "La 4f": 0.064, "In 5s": 0.029, "In 5p": 0.4}}, "structure": {"cell": {"a": 4.185, "c": 16.814}, "sites": [["Ba", "1a", 0, 0, 0], ["Ba", "2g", 0, 0, 0.2609], ["La", "1b", 0, 0, 0.5], ["In", "2h", 0.5, 0.5, 0.128], ["In", "2h", 0.5, 0.5, 0.3977]], "relaxed_in": "r²SCAN", "starting_structure": "a calculated one from the Alexandria database"}, "ground_state": {"method": "r²SCAN", "program": "our DFT code", "energy_above_hull_meV_per_atom": 50, "magnetic_order": "antiferromagnetic"}, "notes_on_the_results": {"notes": ["Within 1.5 eV of the Fermi level the density of states, per eV and atom and averaged over about 0.1 eV, is highest (1.50) at the upper end of that range. Within 1.5 eV of the Fermi level it is lowest (0.44) at the Fermi level.", "The remaining notes are on the crystal's structure and ground state.", "Only some starts reach its moments, and DFT often gives such a metal moments that the real one lacks, so this one's may not be real."]}, "run_times": {"this_property": ["Our DFT code, r²SCAN single point with density of states, 4 runs (16 atoms, 108 k-points, 484-point k-mesh for the density of states, spin-polarised): 2.2 to 2.5 min each on 16 vCPUs (AMD EPYC), summing to 9.5 min.", "Of these, the runs added for the analysis of the shells (methods run: r²SCAN) used 77 vCPU-minutes.", "Of these, the runs added for the analysis of the Fermi level (methods run: r²SCAN) used 75 vCPU-minutes.", "A calculation may also rest on runs that weren't added for it."]}}